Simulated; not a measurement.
{"film": "Mo", "face": "Mo(110)", "precursor": "MoCl4", "co_reactants": ["O2"], "about": "A calculated cycle of thermal atomic layer deposition (ALD), in growth on one face of the film itself, so it says nothing of nucleation on another material. Its values are calculated, and use a measurement only where they say so. The precursor and the process may never have been tried, and volatility wasn't calculated. * marks an adsorbed species, (g) a gas and (s) a solid. Formulas show which atoms are joined, and no multiple bonds.", "caveat": "In rev-vdW-DF2's tests of this slab with Cl, CO and an adatom, a finer k-mesh than the energies' moved an energy of adsorption by up to 0.03 eV (1.5%), a wider cell (where the site was the same) by 0.02 eV (0.8%), and more held layers by 0.02 eV (0.9%), where the percentages are of those energies' mean size.", "series": ["Thermal ALD on Mo(110) with O2, in which the metal's precursor changes", "Thermal ALD on Mo(110) from MoCl4, in which the co-reactant changes", "Thermal ALD from MoCl4 and O2, in which the film or its face changes"], "conditions": "MoCl4 at 10 Pa for 2 s, then O2 at 100 Pa for 10 s, each followed by 5 s in vacuum. Single MoCl4 units are in equilibrium with larger molecules, which are taken to land as such units with no barrier.", "method": {"slab": "The slab was cut from the crystal at rev-vdW-DF2's lattice (a = 3.149 Å), and is 6.7 Å thick, with its lowest 50% of atoms held.", "dft": "Plane-wave PAW DFT in our DFT code. Each adsorbed fragment and each step was calculated alone on a slab about 11 to 14 Å wide. Learned potentials proposed poses and paths, and rev-vdW-DF2 gave the structures and the adsorbates' harmonic vibrations. r²SCAN+rVV10, optB88-vdW and RPBE are single points on those. optB88-vdW is close kin to rev-vdW-DF2, so their agreement shows little. RPBE has no dispersion, and can leave a molecule unbound on those structures, which acts as a false barrier to its landing, so its kinetics means little for bulky precursors.", "network": "The steps were listed by rule: the loss of each ligand, the scissions of small fragments, chosen transfers of H and of ligands, and the ways to volatile products. A step outside that list may be faster. A metal complex or silane that any of our cycles doses is taken only in the pose in which it lands, even where a step makes it on the face. Some have a form that is lower by 0.2 to about 2 eV, so such a step can be far too slow.", "rates": "Harmonic transition-state theory, on the adsorbates' own modes less a saddle's lowest, with those under 50 cm⁻¹ raised to that, and ideal gases with their full entropy. There's no tunnelling, and equivalent paths count once. Diffusion and a molecule's landing in its adsorbed state are assumed to have no barrier. An atom joins or leaves a solid, with no barrier, as a bare adatom. On a flat face a lone one usually lies well above the solid, so the last ligand may leave more easily at a real step or island. A metal atom can also do so with one of the face's O, as at a kink, and in a further run with one halogen. Either can give etching, which may or may not be real. Where DFT's layers of a compound film's own elements, or of Al or Zn, gather into islands, atoms also pass straight between those and the solids, which can speed etching as well as growth, though a step's values are a lone adatom's. Other atoms first have to leave theirs.", "simulation": "Our own mean-field rate equations, with 15 sites a nm² and nothing fitted to measurements, ran from the clean face for up to 100 cycles. Residues can go on building up for thousands, so even a growth that isn't marked as still changing may later fall, or stop. By-products never return, one with a metal, Si or B but no C or H leaves no faster than its vapour pressure in that functional allows (where it isn't also a reactant, and the calculated solids and 100 Pa of O2 can make it up; RPBE's is often many powers of ten above the others', and can give false etching), and the face keeps its structure. In a cycle, residues stay on top and block the face, and a solid that their chemical potentials favour is only noted. The precursor was also run by itself, on the steps that all its cycles on this face share, and once more with its metal's carbides, nitrides, oxides and phosphides free to grow and one atomic layer of the film within reach. Any carbon of its own can also become graphite, with no barrier, in a third such run, and in no other. In those three its own O, and its N except on a nitride, are crowded as its other fragments are. No other solid has a surface of its own, so the model can miss the growth of an oxide that ends a real window. The cycles ended sooner only where they repeated exactly, or were very slow to integrate. Any others are marked as still changing if their deposit varied by over 5% plus 0.005 atoms a nm² in the last 30, unless they swing. A swing's mean can depend on the time steps. Bare foreign adatoms that are under 1e-20 a site name no solid, unless the face also holds islands of them, or bare carbon chains.", "crowding": "A fragment's binding weakens as in DFT's layers of it, or of one with the same two or more atoms other than H, and steeply beyond the densest, which a small cell can make too sharp for a large ligand. Any other, and NH3, is raised by the layer's spreading pressure times its van der Waals footprint, and if it's volatile by at most its binding. Any attraction in DFT's layers is left out, unless single atoms gather into islands. A gas with a calculated vapour pressure counts as volatile above 1e-4 Pa, a sharp switch that can itself start or stop the growth. Only this cycle's own layers lend their curves, so another cycle on this face may crowd the same fragment differently. A molecule that may lie on top of the layer takes almost no room, so one that evaporates slowly can pile up past a layer. A metal complex's saddle is raised as its reactants are, and any other by the mean of its two sides. There are no hydrogen bonds between unlike species, so NH3 and H2O are hindered too much. In 5678 of our rev-vdW-DF2 calculations of a fragment or a saddle in a layer of another, made after this rule was chosen, the mean rise was 0.52 eV, and 0.80 eV by this rule, whose mean error was 0.50 eV (77% of the rises' mean size). 40% of those layers were of O, CO, Cl or F, and 75% on pure metals. A full layer can jam, since a step's products need their whole size in it, which can give a false lack of growth. Growth can be very sensitive to those sizes: making one residue 7% smaller cut one cycle's a hundredfold, and giving fragments that differ only in H their own sizes, in place of one, moved some onsets by over 200 K, in several functionals alike. The model also assumes that H crowds only H, that bare metal atoms crowd only each other, that a co-reactant's own O, N, halogen, Si, B, Al or Zn species crowd only each other (but for O beside a halide or oxide precursor), and that all the rest crowd each other. In DFT's layers those groups do crowd each other. The assumption stands in for a real layer's defects and for reactions on top of it, so the groups' amounts can add up to more than a real face holds. One further run has a single group."}, "checks_against_measurements": ["This model missed our pass mark against published processes (70% of each outcome right, and temperatures within 50 K, better than guessing their median and 75% in order). So did an earlier version, whose cases guided its changes. It ran at its own doses, on flat faces, and is fitted to no case, but wasn't built blind to any. Growth counted, self-limited or not, at any temperature that the paper tried, unless one foreign solid stayed favoured. The figures are rev-vdW-DF2's. Its new cases are too few for a pass. Of 6 processes that grew the metal, it grew it in 3, but all of those are just old cases with one more dose. In 6 that grew an oxide or a nitride, it grew no metal, but nothing else either. For 7 precursors, its temperatures of decomposition were a mean 219 K from the published ones (42% of the absolute temperature; +162 K with its sign), or 120 K (23%; +40 K) if their carbon can become graphite, against 85 K for guessing their median. Many of the published ones are only upper bounds, and one is disputed. On the old cases, which are no test of the changes, it grew the metal in 19 of the 24 that did (RPBE in 4, and rev-vdW-DF2 in 2 if every adsorbate crowds every other), and wrongly in 3 of the 11 that didn't. It was off by 78 K (16%; +58 K) in 18 lowest reported temperatures of growth, against 47 K for guessing, and by 267 K (50%; +255 K) in 8 of decomposition, or 126 K (24%; +37 K) with graphite, against 86 K. Temperatures outside 50 to 650 °C count as those ends, and without graphite 9 of the 15 precursors didn't decompose below 650 °C. Most of the processes that grew the metal burn the ligands of Ru, Rh or Ir, and none confirms the model's growth from a chloride, or of a silicide or an aluminide.", "The model also missed our pass mark on published processes for Co, Cu, Ni, Pt, W and four nitrides, with no silicide or aluminide among them. They were listed beforehand, but the model was then changed after runs on closely related cycles, and a few weren't calculated. In rev-vdW-DF2 it grew the metal in 13 of 15 that did (7 if every adsorbate crowds every other, and 4 in RPBE), though two of those were only a Cu precursor's own decomposition. The count stayed at 13 until more of nitrogen's steps were added, which made it 14, but that came after these results had been seen, so the gain is no test. It grew the metal in just 2 of 12 more that had been set aside as poorer tests. It grew a conducting nitride in 2 of 10 that did, and only from 450 °C. Of 28 that gave an oxide, another nitride or nothing, it wrongly grew the conductor in 11 (4 with that crowding), and nothing in 14. With O₂ or O₃ as the only co-reactant, all 12 processes of Co, Cu, Ni and W really gave oxides, but it gave the metal in 7. It was off by a mean 122 K (23% of the absolute temperature; +89 K with its sign) in 11 lowest reported temperatures of growth, most of all on the nitrides, against 79 K for guessing their median. In 11 temperatures of decomposition, many only bounds and none on Cu or Ni, it was off by 264 K (51%; +264 K), or 135 K (26%; +84 K) with graphite, against 66 K. Those figures count as 650 °C the 2 that didn't grow below that, and the 7 that didn't decompose (1 with graphite).", "Against the tabulated enthalpies of 26 whole reactions of 12 precursors (halides, carbonyls and RuO₄), for each molecule of precursor, the mean absolute error was 1.57 eV (47% of the mean size) in rev-vdW-DF2, 1.59 (47%) in r²SCAN+rVV10, 1.94 (57%) in optB88-vdW and 1.76 (52%) in RPBE. Every one was too far uphill in every method, so the methods' spread doesn't show this error. VASP repeated three of them in all but RPBE, and was a further 0.05 to 0.36 eV uphill (2% to 13% of the error). In rev-vdW-DF2, 93 differences between them of over 0.3 eV (5.1 on average) were 15% off, and 95% had the right sign. So rev-vdW-DF2 missed our pass mark (0.5 eV and 15%). For 3 that burn two precursors' ligands, the mean absolute error was 5.53 eV (8.9% of the mean size) in rev-vdW-DF2, 4.46 (7.1%) in r²SCAN+rVV10, 5.67 (9.1%) in optB88-vdW and 4.88 (7.8%) in RPBE. So rev-vdW-DF2 missed our pass mark (the same).", "Against 15 barriers of small molecules on Ru, Rh, Ir and NiAl, derived from measurements (three are those of functionals that match molecular beams, one of them RPBE), the mean absolute error was 0.41 eV (46% of the mean size) in rev-vdW-DF2, 0.50 (55%) in r²SCAN+rVV10, 0.35 (39%) in optB88-vdW and 0.16 (18%) in RPBE. On average rev-vdW-DF2 put the 7 from the gas 0.56 eV (77%) too low, the 5 splittings on the surface 0.29 eV (31%) too low and the 3 recombinations 0.28 eV (22%) too high. In rev-vdW-DF2, 29 differences between them of over 0.2 eV (0.87 on average) were 58% off, and 86% had the right sign. So rev-vdW-DF2 missed our pass mark (0.2 eV and 25%, with differences under 50% off and 85% right in sign). RPBE met it. Trends between faces are barely tested. No measured case had a halogen, a precursor or a large ligand, or was on Mo or a silicide.", "Against 9 binding energies of H, O and small molecules on Ru, Rh and Ir, derived from measurements, the mean absolute error was 0.33 eV (29% of the mean size) in rev-vdW-DF2, 0.49 (43%) in r²SCAN+rVV10, 0.33 (29%) in optB88-vdW and 0.29 (25%) in RPBE. In rev-vdW-DF2, all of them were too strong. RPBE's error is mostly that of NH₃ and two alkanes, which it binds too weakly or not at all. In rev-vdW-DF2, 7 differences between them of over 0.2 eV (0.61 on average) were 25% off, and 100% had the right sign. So rev-vdW-DF2 missed our pass mark (0.2 eV and 25%, with differences under 50% off and 85% right in sign). Trends between faces are barely tested. No measured case had a halogen, a precursor or a large ligand, or was on Mo or a compound."], "this_network": {"fragments": 18, "steps": {"with a saddle": 19, "with no saddle on their lowest proposed path": 1, "dropped, since a fragment of theirs falls apart by itself": 1}, "layers": 2}, "how_steps_are_given": "Each functional's list is the reaction energy and the barrier (electronic, in eV), and log10 of the rate constant per second at 200, 300 and 400 °C. All are for the bare face, and count from reactants that lie apart, so crowding changes them. A rate is the constant times each reactant's coverage, and a landing's is for one site at its dose's pressure. The bonds and the prefactor are rev-vdW-DF2's, and the prefactor goes with the electronic barrier at 300 °C. The lists of fastest steps rank only scissions, chosen transfers and desorption, and not additions or most other reverse steps, which may be faster.", "cycle": {"simulation": "rev-vdW-DF2's at 400 °C", "outcome": "no growth of Mo, with solid MoO2 favoured", "route": "A closed route for one unit of film, which doesn't run at any useful rate. It's pieced together from the commonest steps in any of that simulation's cycles, with a preference for taking up a co-reactant and for ordinary by-products. On balance this route takes up no O2.", "net": {"reaction": "MoCl4(g) → Mo(s) + 2 Cl2(g)", "electronic energy, and free energy at 200, 300 and 400 °C with each gas at 1 bar, in eV": {"rev-vdW-DF2": [3.91, 3.43, 3.34, 3.25], "r²SCAN+rVV10": [4.68, 4.2, 4.11, 4.02], "optB88-vdW": [4.15, 3.67, 3.58, 3.48], "RPBE": [4.31, 3.83, 3.74, 3.65]}, "agreement": "The functionals agree on the sign at 300 °C, where they differ by up to 0.77 eV, or 21% of its mean size.", "by_other_methods": {"about": "Enthalpy at 298 K, partly from measurement. The gases and the solid's free atoms are in each method, in Gaussians, with rev-vdW-DF2's vibrations. The atoms condense by their elements' measured enthalpies of sublimation (CRC Handbook, 2000), and a compound forms from its elements in rev-vdW-DF2. It has no spin–orbit coupling, whose lowering of a heavy atom would put deposition further downhill. No rate or simulation uses it. Against the tabulated enthalpies of 12 reductions of gaseous halides and oxides by H₂, the mean absolute error was 0.46 eV (20% of the mean size) in ωB97M-V, 0.55 (23%) in ωB97M(2) and 0.35 (15%) in CCSD(T). So ωB97M-V missed our pass mark (0.5 eV and 15%). On the 26 reactions by which the slabs' methods were checked, the mean absolute error was 0.72 eV (21% of the mean size) in ωB97M-V, 0.85 (25%) in ωB97M(2) and 0.32 (9.4%) in CCSD(T). On the 3 that burn ligands, the mean absolute error was 1.68 eV (2.7% of the mean size) in ωB97M-V, 1.68 (2.7%) in ωB97M(2) and 0.32 (2.1%) in CCSD(T) (on the 1 that gave a value). No scored case had Rh or Ir.", "enthalpy_at_25_°C_eV": {"CCSD(T)": 3.3, "ωB97M-V": 3.29, "ωB97M(2)": 3.64}}}, "doses": [{"dose": "MoCl4", "sum": "MoCl4(g) → Mo(s) + 4 Cl*", "steps": [{"step": "MoCl4(g) → MoCl4*", "rev-vdW-DF2": [-5.74, 0.0, 3.7, 3.7, 3.6], "r²SCAN+rVV10": [-5.91, 0.0, 3.7, 3.7, 3.6], "optB88-vdW": [-5.64, 0.0, 3.7, 3.7, 3.6], "RPBE": [-3.59, 0.0, 3.7, 3.7, 3.6]}, {"step": "MoCl4* → MoCl2* + 2 Cl*, with no saddle by assumption", "note": "Many starts of MoCl4* fell apart as they relaxed on the learned potential PET-MAD, so the simulation lets it split and rejoin with no saddle, beside any path that has one. DFT didn't test that.", "reaction_energy_eV": {"rev-vdW-DF2": -0.99, "r²SCAN+rVV10": -0.95, "optB88-vdW": -0.99, "RPBE": -1.17}}, {"step": "MoCl2* → MoCl* + Cl*", "rev-vdW-DF2": [0.04, 0.38, 8.8, 9.5, 10.0], "r²SCAN+rVV10": [-0.01, 0.35, 9.1, 9.8, 10.2], "optB88-vdW": [0.06, 0.4, 8.6, 9.3, 9.9], "RPBE": [0.11, 0.49, 7.7, 8.6, 9.2], "bonds_at_the_saddle": "Mo–Cl 2.88 Å", "log10_prefactor": 12.8}, {"step": "MoCl* → Mo* + Cl*", "rev-vdW-DF2": [-0.3, 0.09, 11.7, 11.9, 12.0], "r²SCAN+rVV10": [-0.32, 0.08, 11.8, 12.0, 12.1], "optB88-vdW": [-0.28, 0.09, 11.7, 11.9, 12.0], "RPBE": [-0.19, 0.14, 11.2, 11.5, 11.6], "bonds_at_the_saddle": "Mo–Cl 2.72 Å", "log10_prefactor": 12.7}, {"step": "Mo* → Mo(s)", "reaction_energy_eV": {"rev-vdW-DF2": -1.12, "r²SCAN+rVV10": -1.18, "optB88-vdW": -1.03, "RPBE": -0.99}}]}, {"dose": "O2", "sum": "4 Cl* → 2 Cl2(g)", "steps": [{"step": "2 Cl* → Cl2(g)", "times": "2", "note": "No minimum was found for Cl2*, whose pieces stand for it.", "rev-vdW-DF2": [6.01, 6.01, -47.2, -36.2, -28.5], "r²SCAN+rVV10": [6.52, 6.52, -52.7, -40.7, -32.3], "optB88-vdW": [6.01, 6.01, -47.2, -36.2, -28.5], "RPBE": [5.07, 5.07, -37.2, -28.0, -21.5], "log10_prefactor": 16.6}]}]}, "competing_reactions": {"fastest_steps_of_each_reactant_and_ligand": {"MoCl4*": [{"step": "MoCl4* → MoCl2* + 2 Cl*, with no saddle by assumption", "values": "as above"}, {"step": "MoCl4* → MoCl3* + Cl*", "rev-vdW-DF2": [0.23, 0.23, 10.5, 11.0, 11.2], "r²SCAN+rVV10": [0.25, 0.25, 10.2, 10.8, 11.1], "optB88-vdW": [0.23, 0.23, 10.4, 10.9, 11.2], "RPBE": [0.02, 0.16, 10.8, 11.0, 11.3], "bonds_at_the_saddle": "Mo–Cl 3.28 Å", "log10_prefactor": 13.0}, {"step": "MoCl4* → MoCl4(g)", "rev-vdW-DF2": [5.74, 5.74, -42.1, -31.6, -24.3], "r²SCAN+rVV10": [5.91, 5.91, -43.9, -33.1, -25.5], "optB88-vdW": [5.64, 5.64, -41.0, -30.7, -23.5], "RPBE": [3.59, 3.59, -19.2, -12.7, -8.2], "log10_prefactor": 18.9}], "O2*": [{"step": "O2* → 2 O*", "rev-vdW-DF2": [-6.85, 0.08, 11.6, 11.7, 11.8], "r²SCAN+rVV10": [-7.38, 0.05, 11.9, 12.0, 12.1], "optB88-vdW": [-6.89, 0.08, 11.6, 11.8, 11.9], "RPBE": [-6.29, 0.14, 11.0, 11.2, 11.4], "bonds_at_the_saddle": "O–O 1.30 Å", "log10_prefactor": 12.4}, {"step": "O2* → O2(g)", "rev-vdW-DF2": [1.65, 1.65, -1.2, 1.7, 3.7], "r²SCAN+rVV10": [1.42, 1.42, 1.2, 3.7, 5.4], "optB88-vdW": [1.7, 1.7, -1.8, 1.2, 3.3], "RPBE": [1.24, 1.24, 3.1, 5.3, 6.8], "log10_prefactor": 16.2}]}, "the_precursor_alone": {"about": "One dose and purge of the precursor on the clean face at 400 °C, in rev-vdW-DF2's simulation.", "gases_given_off_less_taken_up_per_nm2": {"MoCl4(g)": -2.7, "MoCl3(g)": 0.22}, "left_on_each_nm2": {"Cl*": 10}, "doubt": "For its gases to leave at 400 °C, the model's crowding has to weaken their binding: MoCl3's by at least 2.3 eV. On a real face they may stay, or react in another way.", "one_of_its_routes": "MoCl4(g) → Mo(s) + 4 Cl*", "steps": [{"step": "MoCl4(g) → MoCl4*", "values": "as above"}, {"step": "MoCl4* → MoCl2* + 2 Cl*, with no saddle by assumption", "values": "as above"}, {"step": "MoCl2* → MoCl* + Cl*", "values": "as above"}, {"step": "MoCl* → Mo* + Cl*", "values": "as above"}, {"step": "Mo* → Mo(s)", "values": "as above"}]}, "by_thermodynamics": {"about": "Each reactant's most favourable overall reaction by itself or with the film, whatever its rate, among the calculated solids and this network's gases, by rev-vdW-DF2's free energy at 300 °C.", "MoCl4": {"reaction": "Mo(s) + MoCl4(g) → 2 MoCl2(s)", "electronic energy, and free energy at 200, 300 and 400 °C with each gas at 1 bar, in eV": {"rev-vdW-DF2": [-2.56, -1.34, -1.11, -0.87], "r²SCAN+rVV10": [-2.52, -1.3, -1.07, -0.83], "optB88-vdW": [-2.7, -1.48, -1.25, -1.01], "RPBE": [-1.09, 0.12, 0.36, 0.59]}, "agreement": "The functionals disagree on the sign at 300 °C, where they differ by up to 1.61 eV, or 170% of its mean size."}, "O2": {"reaction": "Mo(s) + O2(g) → MoO2(s)", "electronic energy, and free energy at 200, 300 and 400 °C with each gas at 1 bar, in eV": {"rev-vdW-DF2": [-6.27, -5.32, -5.13, -4.94], "r²SCAN+rVV10": [-6.48, -5.53, -5.34, -5.15], "optB88-vdW": [-6.56, -5.61, -5.42, -5.23], "RPBE": [-5.19, -4.23, -4.04, -3.86]}, "agreement": "The functionals agree on the sign at 300 °C, where they differ by up to 1.38 eV, or 28% of its mean size."}}, "decomposition_in_the_gas": {"method": "Single points in Gaussian bases in our DFT code, on PBE0-D3(BJ) structures, for the single steps that a search with the learned potential OrbMol-v2 found likeliest. Saddles have transition-state theory's rates, and bonds that break without one a ceiling, from rejoining at every collision. The rates are for 10 Pa of the vapour in 100 Pa of N2, and are forward ones alone, so less is lost where the products rejoin. Surfaces, chains and routes of several steps aren't counted, and can be far faster. Against 5 measured rates of silanes' and aluminium alkyls' eliminations at high pressure, the rates were off by a mean factor of 18.1 in ωB97M-V, 19.8 in PBE0-D3(BJ) and 86.0 in r²SCAN-D4. As free-energy barriers, in ωB97M-V, 8 differences between them of over 0.2 eV (0.68 on average) were 29% off, and 100% had the right sign. So ωB97M-V missed our pass mark (tenfold, with differences under 50% off and 85% right in sign). No transition metal's rate was checked, nor the slowing at low pressure. These rates aren't in the simulation.", "MoCl4": {"fastest_at_400_°C": "MoCl4 → MoCl3 + Cl", "log10 of a ceiling on the calculated channels' forward rate per second at 200, 300 and 400 °C": {"ωB97M-V": [-19.1, -13.3, -9.4], "PBE0-D3(BJ)": [-20.2, -14.2, -10.2], "r²SCAN-D4": [-22.6, -16.1, -11.7], "ωB97M(2)": [-20.0, -14.1, -10.0], "CCSD(T)": [-18.8, -13.1, -9.2]}}, "O2": {"fastest_at_400_°C": "O2 → 2 O", "log10 of a ceiling on the calculated channels' forward rate per second at 200, 300 and 400 °C": {"ωB97M-V": [-48.3, -38.7, -32.0], "PBE0-D3(BJ)": [-49.1, -39.4, -32.5], "r²SCAN-D4": [-51.4, -41.2, -34.1], "ωB97M(2)": [-47.9, -38.4, -31.7], "CCSD(T)": [-45.8, -36.6, -30.2]}}}}, "simulated_growth": {"about": "Simulated every 25 °C. Growth is the metal's atoms a nm² in the last cycle, and counts from 0.15. It's unlimited, as in chemical vapour deposition, if it's over 30 or if a dose of the precursor by itself still deposits over a quarter as much after 200 to 1,900 s of it, on the shared steps, which lack any traps or routes that this cycle's add. That deposit may then still be changing, by tenfold or more. What one reactant deposits otherwise is named at about that share, and etching is a net loss of the metal. Such rates assume an endless supply of gas. Self-limited growth needn't be saturated, since the cycle may clear the residues that stop a reactant by itself. A window is where growth is self-limited, the metal's share of the deposit is within 9 at.% of the film's, the precursor doesn't go on depositing with its residues, and no foreign solid is named. One is named only if it's favoured at the end of every dose (in unlimited growth, of the precursor's), among the elements and the incomplete set of compounds, nearly all binary, that were calculated. The face also has to hold over one atom a nm² of each of its foreign elements, even if only in whole ligands, so a solid may be favoured within a window too. Of several, the one that gains most for each of its atoms is named, though another may be more stable. All four functionals put every checked deposition from a halide, a carbonyl or RuO4 too far uphill, by about half of its enthalpy's mean size, so a lack of growth, or etching, may be false even where they agree.", "doubt": "Near or below the simulated amounts of O*, DFT's layers rebuild the face or react, so their saturation is unsure, and a real face may go on reacting.", "rev-vdW-DF2": {"outcomes": {"50 to 600 °C": "no growth of Mo, with solid MoO2 favoured", "625 to 650 °C": "etching"}, "°C": [100, 150, 200, 250, 300, 350, 400], "Mo in a cycle": [0, 0, 0, 0, 0, 0, 0], "Mo from the precursor alone": [0, 0, 0.0066, 0.013, 0, 0, 0], "at_400_°C_where_the_cycles_give_no_growth": {"left_on_each_nm2": {"O*": 15}}}, "r²SCAN+rVV10": {"outcomes": {"50 to 625 °C": "no growth of Mo, with solid MoO2 favoured", "650 °C": "etching"}, "°C": [100, 150, 200, 250, 300, 350, 400], "Mo in a cycle": [0, 0, 0, 0, 0, 0, 0], "Mo from the precursor alone": [0, 0, 0, 0.029, 0.0061, 0, 0], "at_400_°C_where_the_cycles_give_no_growth": {"left_on_each_nm2": {"O*": 15}}}, "optB88-vdW": {"outcomes": {"50 to 650 °C": "no growth of Mo, with solid MoO2 favoured"}, "°C": [100, 150, 200, 250, 300, 350, 400], "Mo in a cycle": [0, 0, 0, 0, 0, 0, 0], "Mo from the precursor alone": [0, 0, 0.0062, 0.011, 0, 0, 0], "at_400_°C_where_the_cycles_give_no_growth": {"left_on_each_nm2": {"O*": 16}}}, "RPBE": {"outcomes": {"50 to 300 °C": "no growth of Mo, with solid Mo4O11 favoured", "325 to 400 °C": "no growth of Mo", "425 to 650 °C": "etching"}, "°C": [100, 150, 200, 250, 300, 350, 400], "Mo in a cycle": [0, 0, 0, 0, 0, 0, -0.052], "Mo from the precursor alone": [0, 0, 0, 0, 0, -0.083, -1.9], "at_400_°C_where_the_cycles_give_no_growth": {"left_on_each_nm2": {"O*": 14}}}, "rev-vdW-DF2, if every adsorbate crowds every other": {"50 to 600 °C": "no growth of Mo, with solid MoO2 favoured", "625 to 650 °C": "etching"}, "rev-vdW-DF2, if a metal atom can join or leave the film with one halogen, as at a kink": {"50 to 600 °C": "no growth of Mo, with solid MoO2 favoured", "625 to 650 °C": "etching"}}, "one_simulated_cycle": {"about": "Cycle 3 of rev-vdW-DF2's simulation at 400 °C, on each nm². Only the largest amounts are given.", "doses": [{"dose": "MoCl4", "gases_given_off_less_taken_up": {"MoCl4(g)": -0.08, "MoOCl4(g)": 0.08, "O2(g)": 0.011}, "left_after_its_purge": {"O*": 15}}, {"dose": "O2", "gases_given_off_less_taken_up": {"O2(g)": -0.051}, "left_after_its_purge": {"O*": 15}}]}, "simulated_window_up_to_400_°C": {"rev-vdW-DF2": "none", "r²SCAN+rVV10": "none", "optB88-vdW": "none", "RPBE": "none", "agreement": "No functional has one.", "rev-vdW-DF2, if every adsorbate crowds every other": "none", "rev-vdW-DF2, if a metal atom can join or leave the film with one halogen, as at a kink": "none"}}